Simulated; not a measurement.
{"formula": "HgCd7Te8", "space_group": "F-43m", "property": "vacancy", "of": {"defect": "Te vacancy", "site": ["Te", "16e", 0.8747, 0.8747, 0.8747], "ends_as": "Hg on Te's site beside a vacancy of Hg", "charge": 0}, "method": {"name": "r²SCAN+rVV10 supercell, relaxed in a fixed cell", "program": "dft", "known_error": "In 25 pure metals the vacancy's energy was 0.3 eV from the measured one on average and up to 1.1 eV off, and five vacancies other than O's in compounds with a gap were 0.2 to 1.1 eV too low; no alloy or metallic compound was checked, and of magnetic compounds only two oxides, whose O vacancies were 0.3 and 0.9 eV too high."}, "notes": ["It is in a supercell of 64 atoms that repeats every 13.0 Å.", "In the compound the chemical potential of Te is at most its element's, and wherever it is lower, the vacancy costs less by as much.", "Only the neutral defect was calculated, though in a crystal with a gap a charged one may cost less.", "An element's sites are numbered in the order in which the structure lists them.", "The values leave out spin–orbit coupling.", "The remaining notes are on the crystal's structure and ground state.", "Without spin–orbit coupling, a narrow gap in r²SCAN+rVV10 of a compound of Sb, Te, Hg or Tl can be too wide as well as too narrow.", "With spin–orbit coupling a gap in r²SCAN+rVV10 is usually too narrow, so it needn't be nearer the real one than the gap without."], "caution": "The crystal's structure or ground state is in some doubt; see the notes after the results.", "structure": {"cell": {"a": 13.037}, "sites": [["Hg", "4a", 0, 0, 0], ["Cd", "4b", 0.5, 0.5, 0.5], ["Cd", "24g", 0.0003, 0.25, 0.25], ["Te", "16e", 0.375, 0.375, 0.375], ["Te", "16e", 0.8747, 0.8747, 0.8747]], "relaxed_in": "r²SCAN+rVV10", "starting_structure": "an ordered model of a disordered alloy, made by putting other elements into a structure from the Materials Project or the Crystallography Open Database and relaxing it with the learned potential PET-OMat"}, "values": {"formation_energy_with_its_atom_put_in_its_element_eV": 2.17, "the_same_with_no_atom_moved_eV": 3.4, "element_as": "trigonal Te (space group P3_121)", "change_of_net_moment_muB": 0.0}, "ground_state": {"method": "r²SCAN+rVV10", "program": "dft", "energy_above_hull_meV_per_atom": 2, "magnetic_order": "none"}, "notes_on_the_results": {"notes": ["Of the sites that DFT relaxed, the cheapest is Te2. In the unrelaxed cell, electrons or holes crowd the bands, for which our own rough estimate has taken 0.19 eV off. Without such corrections, relaxing gains 1.42 eV.", "Relaxing moves the nearest atoms: 3 Cd by 0.31 Å outwards on average; 1 Hg by 2.21 Å inwards. One Hg atom moves into the empty site and leaves its own, so the defect is an antisite beside a vacancy of Hg. The distances that shorten by 0.4 Å or more, to under 3.6 Å, are 3 Cd–Hg from 4.61 to 3.38 Å.", "The crystal's gap in r²SCAN+rVV10 is 0.86 eV, and the vacancy leaves no level deep in it, and no free electrons or holes. Its filled levels lie in the valence band or near it, so any electrons that it frees lie that low, which doesn't rule out a deep donor.", "A learned potential (PET-OMat) gave DFT its first guesses. It also pushed the atoms around this vacancy to look for other minima, and found two low ones. None of those led DFT to a clearly lower form. From the undistorted crystal, DFT reached the same energy. Also relaxed: Te2 from a pushed guess, 0.48 eV higher (its largest move is Cd's 0.84 Å and its shortest new contact is Cd–Cd at 3.16 Å); Te2 from another pushed guess, 0.51 eV higher (its largest move is Cd's 0.94 Å and its shortest new contact is Cd–Cd at 2.81 Å); Te1 from the undistorted crystal, 0.67 eV higher (its largest move is Cd's 0.85 Å and its shortest new contact is Cd–Cd at 3.14 Å); Te1 from its first guess, 0.92 eV higher.", "The remaining notes are on the crystal's structure and ground state.", "The ground state's band edges weren't searched for again with spin–orbit coupling, so its gap with that may be too wide."]}, "run_times": {"this_property": ["The learned potential PET-OMat, relaxations of a supercell with a vacancy (63 atoms, 2 defect positions): 50 s on 16 vCPUs (AMD EPYC).", "r²SCAN+rVV10 relaxation in a fixed cell, 7 runs (4 k-points): from 33 s (63 atoms, 5 steps) to 2.1 min (63 atoms, 18 steps) on 16 vCPUs (AMD EPYC), summing to 7.6 min.", "r²SCAN+rVV10 single point, 15 runs (63 atoms): from 20 s (4 k-points) to 83 s (3×3×3 k-mesh) on 16 vCPUs (AMD EPYC), summing to 10 min.", "r²SCAN+rVV10 single point, 2 runs (16 atoms): 14 s (16 k-points) and 35 s (108 k-points) on 4 vCPUs (AMD EPYC).", "Together these used 5.0 vCPU-hours.", "Its runs, timed or not, include those on the perfect crystal, but not any shared ones behind its element's energy."]}}